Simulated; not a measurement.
{"formula": "La2AgZn5", "space_group": "Cmcm", "property": "relaxed structure and formation energy", "method": {"name": "r²SCAN", "program": "dft", "known_error": "On alloys and other crystals with few anions or none in our tests, it missed measured formation enthalpies by 0.05 eV per atom and volumes by 1.5% on average. Its competing phases and elements may have used any of our builds. Put on one zero, their energies agreed within 0.13 meV per atom in nine of ten, but about one magnetic run in fifty ended in another state."}, "notes": ["A learned potential took the relaxation's first steps, and DFT finished it. No distortion of lower symmetry was looked for, except any that an order of spins or orbitals brings, so the crystal may be unstable against one.", "The hull is built from a list of measured and predicted phases of these elements, in the same method. Most of those were relaxed by a learned potential and then loosely by DFT, which in a few left the potential's cell as it was.", "In our tests the cohesive energies of 22 transition metals missed by 0.4 eV per atom on average, and a compound carries its elements' errors in proportion.", "The states at the Fermi level are averaged over about 0.1 eV.", "A label such as La1 counts that element's sites, in the structure's order.", "The formation energy is relative to double hcp La, fcc Ag and hcp Zn.", "Our list of phases has no other structure of this formula, so none was compared."], "structure": {"cell": {"a": 4.407, "b": 16.691, "c": 9.129}, "sites": [["La", "4a", 0, 0, 0], ["La", "4c", 0, 0.2024, 0.25], ["Ag", "4c", 0, 0.5554, 0.25], ["Zn", "4c", 0, 0.3979, 0.25], ["Zn", "8f", 0, 0.1838, 0.6107], ["Zn", "8f", 0, 0.3451, 0.5152]], "relaxed_in": "r²SCAN", "before_relaxation": {"source": "a calculated one from the Alexandria database", "space_group": "Cmcm", "cell": {"a": 4.469, "b": 16.755, "c": 9.178}, "sites": [["La", "4a", 0, 0, 0], ["La", "4c", 0, 0.2031, 0.25], ["Ag", "4c", 0, 0.5557, 0.25], ["Zn", "4c", 0, 0.3987, 0.25], ["Zn", "8f", 0, 0.1843, 0.6093], ["Zn", "8f", 0, 0.3452, 0.5176]]}}, "values": {"formation_energy_eV_per_atom": -0.345, "energy_above_hull_meV_per_atom": 20, "cohesive_energy_eV_per_atom": 2.61, "band_gap_eV": 0.0, "states_at_fermi_level_per_eV_per_atom": 0.7, "unenhanced_sommerfeld_coefficient_mJ_per_K2_per_mol_of_atoms": 1.65, "density_g_per_cm3": 7.05, "volume_Å3_per_atom": 20.98, "magnetic_order": "none", "dimensions_of_bonding": 3, "is_polar": false, "nearest_neighbours_Å": {"Zn–Zn": 2.53, "Ag–Zn": 2.63, "La–Zn": 3.17}, "neighbours": {"La1": "10 Zn (2 at 3.23, 4 at 3.40 and 4 at 3.60 Å) and 4 Ag at 3.30 Å", "La2": "13 Zn at 3.17 to 3.40 Å and 2 Ag at 3.30 Å", "Ag": "3 Zn (1 at 2.63 and 2 at 2.71 Å) and 6 La at 3.30 Å", "Zn1": "6 Zn (2 at 2.58 and 4 at 2.89 Å), 1 Ag at 2.63 Å and 5 La (1 at 3.26 and 4 at 3.60 Å)", "Zn2": "6 Zn at 2.53 to 2.89 Å and 4 La (2 at 3.17, 1 at 3.23 and 1 at 3.31 Å)", "Zn3": "4 Zn (2 at 2.53, 1 at 2.58 and 1 at 2.83 Å), 1 Ag at 2.71 Å and 5 La (2 at 3.17 and 3 at 3.40 Å)"}, "lowest_mixture_of_other_formulas": [{"formula": "LaZn4", "space_group": "Cmcm", "share_of_atoms": 0.625, "formation_energy_eV_per_atom": -0.372, "structure_is_from": "the Materials Project"}, {"formula": "LaAgZn", "space_group": "Imm2", "share_of_atoms": 0.375, "formation_energy_eV_per_atom": -0.352, "structure_is_by_analogy": true}], "energy_above_that_mixture_meV_per_atom": 20}, "notes_on_the_results": {"notes": ["The relaxed crystal is itself among the listed phases, one from Alexandria.", "No lower state came from starting with parallel or opposed spins."]}, "run_times": {"relaxation_and_ground_state": ["The learned potential PET-MAD, first guess at the structure, which DFT may not use (16 atoms): 16 s on 4 vCPUs (AMD EPYC).", "r²SCAN single point, 3 runs (16 atoms): from 19 s (120 k-points, light settings) to 40 s (48 k-points, spin-polarised) on 4 vCPUs (AMD EPYC), summing to 78 s.", "r²SCAN single point, 9 runs: from 14 s (16 atoms, 270 k-points) to 45 s (32 atoms, 72 k-points, spin-polarised, light settings) on 16 vCPUs (AMD EPYC), summing to 3.7 min.", "r²SCAN relaxation, 2 runs (16 atoms): 18 s (108 k-points, 6 steps) and 24 s (270 k-points, 4 steps) on 16 vCPUs (AMD EPYC).", "r²SCAN single point with band energies (16 atoms, 144 k-points, bands at 142 k-points): 24 s on 16 vCPUs (AMD EPYC).", "Together these used 83 vCPU-minutes."]}}